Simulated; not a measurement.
{"formula": "CaFeSn(PO4)3", "space_group": "R3c", "property": "piezoelectric response", "method": {"name": "r²SCAN+U (U = 2.5 eV on Fe), from the Berry phases and stresses of strained cells, the Born charges and the vibrations at Γ, at 0 K, with those charges from Berry phases, and with the electronic permittivity in HSE06, in its magnetic order", "program": "dft", "known_error": "In our tests of r²SCAN on three crystals like wurtzite, d₃₃ was 2 to 20% from the measured one, and a soft crystal's coefficients, or those whose electrons' and atoms' parts largely cancel, can be much further off; none of those tests was on a magnet."}, "notes": ["Perturbation theory here doesn't take r²SCAN with spin, so the electronic permittivity, on which k² and g rest in part, is HSE06's. In our tests HSE06's electronic permittivity was 5% below the measured one in MnO, and 7 to 25% below PBEsol+U's in four oxides.", "The coefficients are the independent ones of one domain, in Voigt's notation, with x along a and y in the plane of a and b. e is for a held strain, and d for a free crystal. Both change sign in the inverted crystal.", "The values leave out spin–orbit coupling.", "The remaining notes are on the crystal's structure and ground state.", "In our tests on oxides, the gap in r²SCAN with a U missed measured ones by 0.5 eV on average, and was about as often too wide as too narrow.", "r²SCAN+U can choose the wrong magnetic order, or give one to a crystal that really has none."], "caution": "Some of these results are doubtful; see the notes after them.", "structure": {"cell": {"a": 8.639, "c": 21.997}, "sites": [["Ca", "6a", 0, 0, -0.0001], ["Fe", "6a", 0, 0, 0.1445], ["Sn", "6a", 0, 0, 0.35], ["P", "18b", 0.0013, 0.2936, 0.246], ["O", "18b", 0.0072, 0.1973, 0.1894], ["O", "18b", 0.0172, 0.184, 0.9134], ["O", "18b", 0.1423, 0.4566, 0.9719], ["O", "18b", 0.1686, 0.4789, 0.2472]], "relaxed_in": "r²SCAN+U (U = 2.5 eV on Fe)", "starting_structure": "a calculated one from the Materials Project"}, "values": {"largest_longitudinal_e_C_per_m2": 0.28, "largest_longitudinal_d_pC_per_N": 1.0, "largest_shear_d_pC_per_N": 1.2, "size_of_hydrostatic_d_pC_per_N": 1.9, "largest_longitudinal_g_mV_m_per_N": 14.4, "largest_thickness_coupling_k2_percent": 0.6, "largest_shear_thickness_coupling_k2_percent": 0.1, "largest_clamped_film_e31f_C_per_m2": 0.11, "largest_harvesting_figure_GPa": 0.18, "e_C_per_m2": {"e15": 0.07, "e22": -0.01, "e31": 0.24, "e33": 0.28}, "d_pC_per_N": {"d15": 1.2, "d22": -0.1, "d31": 0.5, "d33": 1.0}, "elastic_constants_GPa": {"C11": 218, "C12": 99.2, "C13": 92.8, "C33": 197, "C44": 58.5, "C14": -2.7}}, "ground_state": {"method": "r²SCAN+U", "program": "dft", "energy_above_hull_meV_per_atom": 0, "magnetic_order": "antiferromagnetic"}, "notes_on_the_results": {"notes": ["Those differ slightly, which adds to the error of any difference between the runs, and can by itself fail a check.", "The longitudinal e is largest in size along c, at +0.28 C/m². Of that, 0.00 comes from the electrons with the atoms held, and +0.28 from the atoms' shifts, which follow the vibration at 196 cm⁻¹ (77% O, by kinetic energy).", "A plate's most nearly longitudinal thickness vibration has a coupling k² of up to 0.6%, with the plate's normal along c. Along it, the static permittivity with the cell held is 7.7, and the stiffness against stretching is 197 GPa. A shear thickness vibration's k² is up to 0.1%, with the normal along (x, y, z) = (0.00, 1.00, 0.04). Its motion is along (x, y, z) = (0.00, −0.06, 1.00), with an e of 0.07 C/m² in size and a stiffness at zero field of 58.2 GPa. The static permittivity along that normal is 8.5.", "In a film that its substrate holds in the plane, the transverse coefficient e₃₁,f, which is the charge on its faces for a stretch in the plane, is up to 0.11 C/m² in size, with the film's normal along (x, y, z) = (0.00, 0.11, 0.99). With that normal, e₃₁,f is +0.11 C/m² for a stretch along (x, y, z) = (1.00, 0.00, 0.00), against +0.10 for one across that. Of the +0.11, +0.01 comes from the electrons with the atoms held, and +0.10 from the atoms' shifts, to which the vibration at 1093 cm⁻¹ (65% O and 35% P, by kinetic energy) gives +0.14. The harvesting figure e₃₁,f²/ε is up to 0.18 GPa, with the normal along (x, y, z) = (0.00, 0.11, 0.99), where the film's relative permittivity is 7.7.", "In size, the largest longitudinal d is 1.0 pC/N, along (x, y, z) = (0.00, −0.50, 0.86). The largest voltage coefficient g of a plate with electrodes on its faces, which is d over the free crystal's permittivity, both along its normal, is 14.4 mV m/N, along (x, y, z) = (0.00, −0.38, 0.92). The largest shear coefficient of any cut is 1.2 pC/N in size, with the field along a, and the shear in a plane that contains the field. The hydrostatic coefficient, which is the polarisation that an equal pressure on all sides gives, is 1.9 pC/N in size. For a field along the polar axis, in whichever sense gives the larger result, the least of the three principal strain coefficients is 0.5 pC/N. That is no further from zero than its error of 0.8 pC/N, so its sign isn't settled.", "For comparison, the crystal was relaxed again and calculated wholly in PBEsol, with a U of 3.5 eV on Fe. Its volume there is 0.3% larger. Its gap on the k-mesh is then 2.31 eV. That gives a largest longitudinal e of 0.34 C/m² and d of 1.4 pC/N. That relaxation, and any run in PBEsol with phonons or Berry phases, count in this record's times, but not in its values."]}, "run_times": {"this_property": ["r²SCAN+U finite-difference Γ-point phonons with their ground state (36 atoms, 50 k-points, spin-polarised): 57 min on 16 vCPUs (AMD EPYC).", "r²SCAN+U single point with Berry-phase polarisation, 31 runs (36 atoms, 4×4×4 k-mesh, spin-polarised): 1.9 to 7.0 min each on 16 vCPUs, summing to 1.8 h.", "r²SCAN+U single point with Berry-phase polarisation, 6 runs (36 atoms, 4×4×4 k-mesh, spin-polarised): 20 to 21 s each on one H100 GPU, summing to 2.0 min.", "HSE06 single point (36 atoms, 2×2×2 k-mesh, spin-polarised): 47 s on 16 vCPUs (AMD EPYC).", "HSE06 DFPT permittivity and Born charges with their ground state (36 atoms, 2×2×2 k-mesh, spin-polarised): 13 min on 32 vCPUs (AMD EPYC).", "r²SCAN+U single point with Berry-phase polarisation, 5 runs (36 atoms, 3×3×3 k-mesh, spin-polarised): 17 to 36 s each on 16 vCPUs (AMD EPYC), summing to 2.3 min.", "PBEsol+U single point (36 atoms, 3×3×3 k-mesh, spin-polarised): 34 s on 4 vCPUs (AMD EPYC).", "PBEsol+U single point (36 atoms, 108 k-points, spin-polarised): 32 s on 16 vCPUs (AMD EPYC).", "PBEsol+U relaxation (36 atoms, 3×3×3 k-mesh, spin-polarised, 5 steps): 18 s on 16 vCPUs (AMD EPYC).", "PBEsol+U single point with band energies, 2 runs (36 atoms, 108 k-points, spin-polarised): 25 s (bands at 13 k-points) and 63 s (bands at 44 k-points) on 16 vCPUs (AMD EPYC).", "PBEsol+U DFPT Γ-point phonons, permittivity and Born charges with their ground state (36 atoms, 50 k-points, further k-points of its own for the field's response, spin-polarised): 6.5 min on 16 vCPUs (AMD EPYC).", "PBEsol+U single point with Berry-phase polarisation (36 atoms, 3×3×3 k-mesh, spin-polarised): 28 s on 4 vCPUs (AMD EPYC).", "PBEsol+U single point with Berry-phase polarisation, 4 runs (36 atoms, 3×3×3 k-mesh, spin-polarised): 21 to 25 s each on 16 vCPUs (AMD EPYC), summing to 92 s.", "Together these used 54 vCPU-hours and 2.0 min of an H100."]}}